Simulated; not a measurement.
{"formula": "Pd3CuBe2", "space_group": "P4/mmm", "property": "optical response and colour of a metal", "method": {"name": "r²SCAN", "program": "dft", "known_error": "In our tests on 21 metals, its reflectance near 633 nm missed the measured one by 4 percentage points in the median, but by 19 to 28 in copper, TiN and AuAl₂, and in an earlier test by 38 in VN."}, "notes": ["The spectrum is that of independent particles, without local fields or spin–orbit coupling. The free electrons' damping isn't calculated, but taken as 0.1 eV. The transitions between bands are smeared by 0.1 eV, and their lifetimes, which would smooth peaks and dips, are left out.", "A reflectance is a flat surface's at normal incidence, and the colour is that of its mirror reflection in daylight. They and ε are means over polarisations. The film is free-standing and has that mean ε, and the sunlight is AM1.5G. The sphere is far smaller than the wavelength, and a value for a range is a mean over photon energy.", "The lowest plasmon is taken as the first energy at which ε₁ rises through zero with an ε₂ under 2, or under 5 if that zero is sharp. The strongest peak of energy loss can lie far higher. Over 8 eV ε₁ often grazes zero, so the plasmon can be many eV wide, and another zero could have counted. Its energy hasn't been tested against measurement."], "structure": {"cell": {"a": 2.793, "c": 9.085}, "sites": [["Pd", "1a", 0, 0, 0], ["Pd", "2g", 0, 0, 0.3084], ["Cu", "1d", 0.5, 0.5, 0.5], ["Be", "2h", 0.5, 0.5, 0.1618]], "relaxed_in": "r²SCAN", "starting_structure": "a calculated one from the Open Quantum Materials Database"}, "values": {"unscreened_plasma_energy_of_free_electrons_eV": 6.37, "least_unscreened_plasma_energy_over_polarisations_eV": 6.27, "polarisation_of_plasmon_and_onset": "none, as they are those of the mean ε", "lowest_plasmon_eV": 14.45, "interband_onset_eV": null, "reflectance_percent": {"450 nm": 55, "550 nm": 56, "633 nm": 63, "650 nm": 64}, "permittivity_at_633_nm": {"ε1": -9.4, "ε2": 18}, "interband_ε2": {"0.5 eV": 25, "0.75 eV": 26, "1 eV": 24, "1.25 eV": 21, "1.5 eV": 21, "2 eV": 16, "3 eV": 11, "5 eV": 4.9}, "plasmonic_quality_−ε1/ε2_at_633_nm": 0.52, "colour_CIELAB": {"L*": 81, "a*": 3, "b*": 3, "C*": 4}, "sunlight_absorbed_by_an_opaque_piece_percent": 35, "daylight_through_a_10_nm_film_percent": 28, "width_of_hyperbolic_range_eV": 0.0, "absorption_of_a_small_sphere_in_water_um2_per_um3": {"400 to 700 nm": 19, "700 to 1350 nm": 5.1}, "mean_interband_ε2_from_800_to_2500_nm": 23}, "ground_state": {"method": "r²SCAN", "program": "dft", "energy_above_hull_meV_per_atom": 0, "magnetic_order": "none"}, "notes_on_the_results": {"notes": ["The free electrons' plasma energy is 6.37 eV (6.3 across c and 6.6 along c). The mean ε₁ first rises through zero at 5.90 eV, but with an ε₂ of 4.2 that is too damped to count as a plasmon. With such a loss a zero counts only if its width is under a fifth of its energy, and this one's width is 4.89 eV. The lowest zero that is sharp, or has little loss, is the plasmon at 14.45 eV.", "Up to 8 eV, the mean ε₂ of the transitions between bands has a local peak of 27 at 0.7 eV. It is already over 1 at 0.3 eV, the lowest energy that is looked at, so no onset is given. A clear window, in which it stays under 1 just above the plasmon, is looked for only where the plasmon lies under 5 eV.", "At 633 nm, depending on the polarisation, it reflects 66% across c and 57% along c, a contrast of 9 points.", "The absorption of a small sphere of it in water has no strong, clear peak between 0.5 and 5 eV, but rises to 81 μm² per μm³ by 5 eV. The sphere's plasmon needs ε₁ near −3.5 and a small ε₂.", "From 6.41 eV to 7.02 eV, ε₁ is negative for one polarisation and positive for another, and that is the widest of several such stretches. But to count as hyperbolic it has to be larger in size than ε₂ in both, and no such range is 0.05 eV wide. Within that stretch it comes nearest at 6.49 eV, where ε is 0.15 + 4.6i across c and −0.15 + 4.3i along c."]}, "run_times": {"this_property": ["r²SCAN single point with independent-particle optics (6 atoms, 864 k-points, 432-point k-mesh for the optics, 79 bands, k·p interpolation between the k-points): 56 s on 4 vCPUs (Intel Xeon)."]}}